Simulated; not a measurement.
{"formula": "GeS", "space_group": "P2_1/m", "property": "point defect", "of": {"defect": "interstitial S"}, "method": {"name": "r²SCAN+rVV10 supercell at one k-point, searched from several starting structures in PBEsol, corrected for its size, and set against HSE06's band edges", "program": "VASP 6.6.1, with our DFT code for the band edges and the permittivity, and pydefect 0.10.1 for the correction"}, "notes": ["Charges from +4 to −2 were calculated, in a supercell of 48 atoms whose images lie 10.6 Å apart. There, at one mean-value k-point, away from Γ, VASP relaxed 27 defect structures with PBEsol, and then, with r²SCAN+rVV10, the best at each charge that the defect held. A relaxation stops, often at its first step in the second functional, once it is predicted to gain under 4 meV more in the first or 8 meV in the second, and that gain is counted. One that runs out of steps may have up to 50 meV left. The size correction (after Kumagai and Oba) uses a static permittivity of 10 to 40 by axis."], "caution": "Some of these results are doubtful; see the notes after them.", "values": {"host_band_gap_eV": 0.47, "stable_charges": [0], "transition_levels": [], "formation_energy_with_fermi_level_at_valence_band_top_eV": {"+2": 2.34, "+1": 1.98, "0": 1.62, "-1": 2.64}, "formation_energy_with_fermi_level_in_mid_gap_eV": 1.62, "growth_for_these_energies": {"favours_the_defect": "most", "chemical_potentials_from_elements_at_0_K_eV": {"S": -0.6}, "in_equilibrium_with": ["the phases into which the crystal would decompose, in its place", "elemental Ge", "solid GeS₂ from the Materials Project"]}}, "structure": {"cell": {"a": 4.495, "b": 3.636, "c": 5.639, "beta": 110.66}, "sites": [["Ge", "2e", 0.2421, 0.25, 0.389], ["S", "2e", 0.1326, 0.25, 0.7771]], "relaxed_in": "r²SCAN+rVV10", "starting_structure": "a calculated one from the Alexandria database"}, "ground_state": {"method": "r²SCAN+rVV10", "program": "our DFT code", "energy_above_hull_meV_per_atom": 50, "magnetic_order": "none"}, "notes_on_the_results": {"notes": ["The perfect crystal gains by a distortion that a defect or a carrier set off in another calculation, so it is probably unstable at 0 K, and these numbers are for the undistorted form.", "Aligned by the mean electrostatic potential, HSE06's valence-band top lies 0.11 eV below r²SCAN+rVV10's, and its conduction-band bottom 0.18 eV above r²SCAN+rVV10's, whose gap is 0.18 eV with the supercell's settings. Unless it is said below, a deep level stays put while those edges move, so its depth changes by that edge's shift.", "The defect is neutral at every Fermi level, with no level in the gap. No positive state was found to be stable in the gap (though the crossing (+1/0) lies only 0.36 eV inside the valence band).", "At a charge of 0, it has 3 Ge at 2.11 to 2.54 Å, and one Ge atom has moved 1.0 Å away from it.", "These energies put the crystal 50 meV per atom above its competing phases of other formulas, so it is taken as level with them, which narrows the chemical potentials' range or fixes them. From its element at 0 K, whatever else that would form, it costs 0.60 eV less.", "At a charge of +4, +2 and −2 at least one starting structure didn't settle, or rearranged the whole cell, and is left out.", "With the Fermi level at the valence-band top, the formation energy is 3.84 eV at a charge of +4, 3.05 eV at +3 and 3.63 eV at −2. By these runs those charges are never stable, and in a larger cell the defect may not keep them.", "At a charge of +2, +1 and −1, where it isn't stable, the last carriers may be the band's own, which only so small a cell holds near the defect. Only the nearest neighbours are listed, so longer bonds may be left out.", "The remaining notes are on the crystal's structure and ground state.", "Another structure of this formula, a measured one (COD 2107064) in space group Pnma, whose strongest bonds, judged by their lengths, form layers, lies 30 meV per atom below the crystal.", "In r²SCAN+rVV10, a gap as narrow as this crystal's is often half the real one, or less."], "on_the_method": {"known_error": "This sort of defect wasn't checked systematically, but donors' levels deeper than 0.1 eV were 0.4 eV from measured ones on average, and anion vacancies' 0.6 eV; formation energies were 0.5 eV off for Schottky and Frenkel pairs, nearly all in halides, and a like calculation of neutral oxygen vacancies was 0.8 eV off."}}, "run_times": {"this_property": ["Our DFT code, r²SCAN single point, 2 runs (4 atoms): 4 s (96 k-points) and 8 s (420 k-points) on 4 vCPUs (AMD EPYC).", "Our DFT code, r²SCAN single point with band energies, 4 runs (4 atoms, 270 k-points): from 5 s (bands at 20 k-points) to 10 s (bands at 390 k-points) on 4 vCPUs (AMD EPYC), summing to 29 s.", "Our DFT code, HSE06 single point with band energies, 3 runs (4 atoms, 180 k-points): from 54 s (bands at 5 k-points) to 69 s (bands at 10 k-points) on 16 vCPUs (AMD EPYC), summing to 3.0 min.", "Our DFT code, r²SCAN single point with band energies (4 atoms, 200 k-points, bands at 4 k-points): 6 s on 4 vCPUs (AMD EPYC).", "Our DFT code, r²SCAN DFPT Γ-point phonons, permittivity and Born charges with their ground state (4 atoms, 420 k-points, further k-points of its own for the field's response): 32 s on 16 vCPUs (AMD EPYC).", "pydefect, finite-size charge corrections, 27 runs: 2 to 3 s each on 4 vCPUs, summing to 57 s.", "Its runs, timed or not, include those on the perfect crystal, and any on an element, but not those behind its hull of competing phases."]}}